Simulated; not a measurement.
{"formula": "LiN2HO6", "space_group": "C2/c", "property": "spin–orbit splittings at the band edges", "method": {"name": "r²SCAN with spin–orbit coupling", "program": "dft", "known_error": "In our tests on 11 semiconductors with no atom heavier than tellurium, r²SCAN's split-off energies were typically 5% under the measured ones (in Carrier and Wei, arXiv:cond-mat/0403409), while its gaps are usually too narrow, and its spin splittings have had only one test against measurement (Sakano et al., arXiv:1205.3005)."}, "notes": ["The bands, and so the gap, were made self-consistent with spin–orbit coupling, with no atom moved.", "The crystal has an inversion, which with time reversal keeps every level twofold, so no band's spins are split.", "Coordinates of k are in the reciprocal axes of the conventional cell.", "The remaining notes are on the crystal's structure and ground state.", "The gap in r²SCAN is typically 20 to 30% too narrow, by our tests."], "caution": "The crystal's structure or ground state is in some doubt; see the notes after the results.", "structure": {"cell": {"a": 8.861, "b": 8.869, "c": 5.98, "beta": 112.05}, "sites": [["Li", "4e", 0, 0.196, 0.25], ["N", "8f", 0.22, 0.0941, 0.7655], ["H", "4e", 0, 0.8205, 0.25], ["O", "8f", 0.1028, 0.1933, 0.6643], ["O", "8f", 0.1403, 0.3666, 0.1903], ["O", "8f", 0.1822, 0.0326, 0.3079]], "relaxed_in": "r²SCAN", "starting_structure": "a calculated one from the Alexandria database"}, "values": {"r²SCAN_gap_without_the_coupling_eV": 3.67, "r²SCAN_gap_with_the_coupling_eV": 3.67, "valence_top_at": "zone-boundary point k = (0, 1, 0)", "conduction_bottom_at": "zone-boundary point k = (0, 1, 0)", "valence_spin_splitting_meV": 0, "valence_spin_splitting_coefficient_α_eV_Å": 0, "conduction_spin_splitting_meV": 0, "conduction_spin_splitting_coefficient_α_eV_Å": 0}, "ground_state": {"method": "r²SCAN", "program": "dft", "energy_above_hull_meV_per_atom": 56, "magnetic_order": "none"}, "notes_on_the_results": {"notes": ["Without the coupling, neither edge is a threefold level that lies clear of the other bands, so no split-off energy is given.", "The remaining notes are on the crystal's structure and ground state.", "Started from a learned potential's guess instead, DFT relaxes the crystal into another form, with space group C2/c and 11.17 Å³ per atom, which is 7 meV per atom lower, and which the energy above the hull doesn't count."]}, "run_times": {"this_property": ["r²SCAN+SOC single point with band energies (20 atoms, 45 k-points, with a search for the band edges over many further k-points): 12 s on 16 vCPUs (Intel Xeon)."]}}